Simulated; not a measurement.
{"formula": "Cs2Ga2O(BO3)2", "space_group": "P2_1/c", "property": "refractive index and optical absorption", "method": {"name": "r²SCAN by independent particles, moved to HSE06's gap, without excitons, local fields, phonons or spin–orbit coupling", "program": "dft", "known_error": "In our tests on 54 crystals with direct gaps over 1.2 eV, it missed the refractive index measured below the gap by 3% on average, while Abbe numbers were about a quarter too high, and absorption near the edge was often only half the measured."}, "notes": ["The remaining notes are on the crystal's structure and ground state.", "The gap in r²SCAN is typically 20 to 30% too narrow, by our tests."], "values": {"refractive_index_at_long_wavelengths": 1.63, "electronic_permittivity": 2.65, "refractive_index_at_589_nm": 1.64, "refractive_index_at_589_nm_by_polarisation": {"along b": 1.64, "at 27° from c": 1.64, "at 41° from a": 1.65}, "birefringence_at_long_wavelengths": 0.014, "birefringence_at_589_nm": 0.015, "abbe_number": 60, "onset_of_direct_absorption_at_1_per_μm_eV": 6.16, "onset_above_band_gap_eV": 0.42, "onset_of_direct_absorption_at_10_per_μm_eV": 7.11, "direct_absorption_at_589_nm_per_μm": 0, "efficiency_of_an_ideal_solar_cell_0.5_μm_thick_by_direct_absorption_percent": 0.0}, "structure": {"cell": {"a": 8.83, "b": 8.082, "c": 12.222, "beta": 103.58}, "sites": [["Cs", "4e", 0.0348, 0.1218, 0.1312], ["Cs", "4e", 0.4269, 0.6183, 0.846], ["Ga", "4e", 0.1864, 0.5605, 0.1308], ["Ga", "4e", 0.339, 0.1099, 0.8885], ["B", "4e", 0.1466, 0.1122, 0.4234], ["B", "4e", 0.332, 0.6475, 0.5641], ["O", "4e", 0.0204, 0.013, 0.3783], ["O", "4e", 0.1835, 0.2348, 0.3567], ["O", "4e", 0.203, 0.7223, 0.5876], ["O", "4e", 0.2412, 0.0833, 0.5283], ["O", "4e", 0.3112, 0.0068, 0.0164], ["O", "4e", 0.3114, 0.532, 0.2703], ["O", "4e", 0.4749, 0.7242, 0.5925]], "relaxed_in": "r²SCAN", "starting_structure": "a measured one from the Crystallography Open Database"}, "ground_state": {"method": "r²SCAN", "program": "dft", "energy_above_hull_meV_per_atom": 0, "magnetic_order": "none"}, "notes_on_the_results": {"notes": ["Every transition is moved up by 1.13 eV, which makes the least direct gap 5.74 eV, as in HSE06. That is also its band gap.", "The transition across r²SCAN's least direct gap, at Γ, is forbidden or nearly so: its Kane energy 2|p|²/m is under 0.01 eV. The first transition at that point whose mean Kane energy is 1 eV or more lies 1.89 eV higher.", "Direct absorption that is under 1 per μm, but can still matter in a thick piece, begins at the least direct gap of 5.74 eV.", "Some polarisation reaches 1 per μm at 6.07 eV, and at 6.30 eV all of them do, a spread of 0.22 eV. The first polarisation lies along b and the last at 32° from c, 90° apart.", "Up to 13 eV, the mean ε₂, smoothed by 0.1 eV, has peaks of 2.4 at 9.9 eV and 2.2 at 12.0 eV.", "The onsets share the error of HSE06's gap. In our tests on crystals other than halides to which it gave 4 to 6 eV, HSE06 missed 14 measured band gaps by 0.4 eV on average, nearly always too narrow, and 28 edges of absorption by as much, either way."]}, "run_times": {"this_property": ["HSE06 single point with band energies (52 atoms, 8 k-points, bands at 4 k-points): 38 s on 32 vCPUs (AMD EPYC).", "r²SCAN single point with independent-particle optics (52 atoms, 24 k-points, 356 bands, k·p interpolation between the k-points): 53 s on 16 vCPUs (AMD EPYC).", "r²SCAN single point with independent-particle optics (52 atoms, 24 k-points, 1 k-point for the optics, 105 empty bands): 46 s on 16 vCPUs (AMD EPYC).", "Together these used 47 vCPU-minutes."]}}